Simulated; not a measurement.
{"formula": "Na2SrAsH", "space_group": "P4/mmm", "property": "relaxed structure and formation energy", "method": {"name": "r²SCAN", "program": "dft", "known_error": "On compounds other than oxides and halides in our tests, it missed measured formation enthalpies by 0.06 eV per atom and volumes by 1.6% on average. Its competing phases and elements may have used any of our builds. Put on one zero, their energies agreed within 0.13 meV per atom in nine of ten, but about one magnetic run in fifty ended in another state."}, "notes": ["A learned potential took the relaxation's first steps, and DFT finished it. No distortion of lower symmetry was looked for, except any that an order of spins or orbitals brings, so the crystal may be unstable against one.", "The hull is built from a list of measured and predicted phases of these elements, in the same method. Most of those were relaxed by a learned potential and then loosely by DFT, which in a few left the potential's cell as it was.", "The formation energy leaves out zero-point energy, which matters with so much hydrogen.", "Our list of phases has no other structure of this formula, so none was compared."], "structure": {"cell": {"a": 4.564, "c": 5.097}, "sites": [["Na", "2e", 0, 0.5, 0.5], ["Sr", "1a", 0, 0, 0], ["As", "1c", 0.5, 0.5, 0], ["H", "1b", 0, 0, 0.5]], "relaxed_in": "r²SCAN", "before_relaxation": {"source": "a calculated one from the Alexandria database", "space_group": "P4/mmm", "cell": {"a": 4.587, "c": 5.143}, "sites": [["Na", "2e", 0, 0.5, 0.5], ["Sr", "1a", 0, 0, 0], ["As", "1c", 0.5, 0.5, 0], ["H", "1b", 0, 0, 0.5]]}}, "values": {"formation_energy_eV_per_atom": -0.696, "energy_above_hull_meV_per_atom": 60, "cohesive_energy_eV_per_atom": 2.53, "band_gap_eV": 0.84, "gap_is_direct": false, "least_direct_gap_eV": 1.83, "density_g_per_cm3": 3.28, "volume_Å3_per_atom": 21.23, "magnetic_order": "none", "dimensions_of_bonding": 3, "is_polar": false, "nearest_neighbours_Å": {"Na–H": 2.28, "Sr–H": 2.55, "Sr–As": 3.23}, "neighbours": {"Na": "2 H at 2.28 Å (180° apart), 4 Na at 3.23 Å, 4 Sr at 3.42 Å and 4 As at 3.42 Å [NaH₂As₄ octahedron, angles 84 to 96°]", "Sr": "2 H at 2.55 Å (180° apart) and 4 As at 3.23 Å [SrH₂As₄ octahedron]", "As": "4 Sr at 3.23 Å and 8 Na at 3.42 Å", "H": "4 Na at 2.28 Å and 2 Sr at 2.55 Å"}, "lowest_mixture_of_other_formulas": [{"formula": "NaSrAs", "space_group": "P-62m", "share_of_atoms": 0.6, "formation_energy_eV_per_atom": -1.067, "structure_is_from": "the Materials Project"}, {"formula": "NaH", "space_group": "Fm-3m", "share_of_atoms": 0.4, "formation_energy_eV_per_atom": -0.288, "structure_is_from": "the Materials Project"}], "energy_above_that_mixture_meV_per_atom": 60}, "notes_on_the_results": {"notes": ["Through its 4 As and 2 H, Na shares faces with 4 Na and 4 Sr, edges with 4 Na, and corners with 14 Na (Na–H/As–Na 124 to 180°) and 8 Sr. Through its 4 As and 2 H, Sr shares faces with 8 Na, edges with 4 Sr, and corners with 16 Na and 6 Sr (Sr–H/As–Sr 180°).", "The formation energy is relative to bcc Na, fcc Sr (ferromagnetic in r²SCAN, unlike the real metal; the moments lower that metal by about 8 meV per Sr atom), black As (not its usual form) and H₂ molecules.", "No moments survive from a start with parallel spins.", "The band gap is indirect, from Z to A. The least direct gap lies at Γ.", "At its size, the gap in r²SCAN is typically 20 to 40% too narrow, by our tests, and can be under half the real one."]}, "run_times": {"relaxation_and_ground_state": ["The learned potential PET-MAD, first guess at the structure, which DFT may not use (5 atoms): 14 s on 4 vCPUs (AMD EPYC).", "r²SCAN single point, 2 runs (5 atoms): 7 s (5×5×5 k-mesh, spin-polarised) and 9 s (320 k-points) on 4 vCPUs (Intel Xeon).", "r²SCAN relaxation (5 atoms, 5×5×5 k-mesh, 4 steps): 8 s on 4 vCPUs (Intel Xeon).", "r²SCAN single point with band energies, 6 runs (5 atoms, 192 k-points): from 4 s (bands at 6 k-points) to 8 s (bands at 127 k-points) on 4 vCPUs (Intel Xeon), summing to 34 s.", "Together these used 4.8 vCPU-minutes."]}}